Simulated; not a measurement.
{"formula": "PbYInBr6", "space_group": "P-31c", "property": "Bader charges", "method": {"name": "r²SCAN+rVV10, with Bader's analysis of the density", "program": "our DFT code", "known_error": "In our tests on over 100 crystals, our DFT code's and VASP's mean charges of an element differed by 0.01 e in the median, and by about 0.3 e at most, in perchlorates, where our DFT code's match a calculation with all the electrons."}, "notes": ["A Bader charge is not an oxidation state: in a salt it's usually smaller, and in an alloy it also counts how the atoms share the space.", "Our own script averages the atoms' charges, and gives any maximum of the density on a bond between two like atoms of a non-metal or metalloid to those atoms.", "The values leave out spin–orbit coupling.", "The remaining notes are on the crystal's structure and ground state.", "The gap of a halide in r²SCAN+rVV10 is typically 25 to 35% too narrow, by our tests.", "With spin–orbit coupling a gap in r²SCAN+rVV10 is usually too narrow, so it needn't be nearer the real one than the gap without."], "structure": {"cell": {"a": 7.541, "c": 13.361}, "sites": [["Pb", "2c", "1/3", "2/3", 0.25], ["Y", "2d", "2/3", "1/3", 0.25], ["In", "2b", 0, 0, 0], ["Br", "12i", 0.0221, 0.3759, 0.6277]], "relaxed_in": "r²SCAN+rVV10", "starting_structure": "a calculated one from the Alexandria database"}, "values": {"mean_charges_e": {"Pb": 1.21, "Y": 2.09, "In": 0.78, "Br": -0.68}, "mean_basin_volumes_Å3": {"Pb": 25.4, "Y": 14.8, "In": 31.7, "Br": 41.6}}, "ground_state": {"method": "r²SCAN+rVV10", "program": "our DFT code", "energy_above_hull_meV_per_atom": 36, "magnetic_order": "none"}, "notes_on_the_results": {"notes": ["The basins leave out 2% of the cell, where the density is under 0.001 electrons per bohr³."]}, "run_times": {"this_property": ["Our DFT code, r²SCAN+rVV10 single point with Bader charges (18 atoms, 75 k-points): 11 s on 16 vCPUs (AMD EPYC)."]}}